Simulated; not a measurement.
{"material": "amorphous As₃₉Se₄₂S₁₉", "nominal_atomic_percent": {"As": 39.0, "S": 19.0, "Se": 42.0}, "how_its_cells_were_made": "A learned potential (a NEP) cooled 6 melts of about 100 atoms (starting temperature 1200 K) at 0.7 K/ps, under 0.3 GPa, and another, PET-MAD, annealed them. VASP, in r²SCAN+rVV10 without spin, then relaxed each glass's atoms and volume at 0 K. The melts were cooled under a load, which was chosen to bring six trial glasses near their measured densities. So fast a quench leaves more disorder than a real glass has, and the composition may really crystallise or unmix.", "cell": "Number 3 of 6. One cell's values scatter about the glass's.", "atoms_in_the_cell": {"As": 38, "S": 19, "Se": 41}, "structure": {"method": "A learned potential's quench, last relaxed in r²SCAN+rVV10 by our DFT code.", "cubic_cell_side_angstrom": 14.017, "positions_angstrom": {"As": [[2.42, 0.58, 5.69], [0.72, 6.66, 7.05], [4.68, 8.93, 3.43], [9.17, 6.79, 1.6], [0.11, 11.9, 5.29], [13.7, 3.89, 3.28], [9.87, 10.63, 3.13], [6.28, 0.1, 13.22], [5.56, 6.16, 1.31], [8.34, 1.23, 3.71], [0.09, 12.77, 8.59], [9.62, 0.79, 0.33], [7.79, 13.22, 9.96], [12.17, 5.48, 11.21], [0.81, 9.55, 9.22], [12.8, 13.01, 1.34], [0.64, 0.51, 11.27], [7.97, 6.67, 7.72], [9.27, 3.57, 12.47], [10.88, 3.99, 1.6], [10.06, 8.77, 12.63], [10.8, 11.58, 8.37], [4.0, 11.52, 11.53], [6.62, 3.73, 6.96], [0.84, 10.56, 1.45], [3.38, 2.87, 8.21], [5.86, 0.41, 6.02], [11.38, 2.36, 5.43], [2.71, 5.73, 3.53], [3.97, 1.54, 1.13], [11.8, 11.38, 11.49], [9.4, 7.93, 4.81], [7.45, 6.4, 11.92], [10.08, 1.67, 8.98], [2.99, 1.33, 11.66], [6.49, 9.17, 9.81], [1.17, 6.27, 10.84], [4.89, 9.36, 13.87]], "S": [[11.75, 4.0, 6.95], [4.34, 13.47, 0.21], [1.01, 12.35, 10.62], [2.98, 9.82, 12.81], [7.87, 1.15, 8.71], [13.7, 5.17, 9.46], [0.94, 12.71, 0.66], [1.18, 5.04, 2.02], [9.21, 2.85, 5.05], [11.54, 9.9, 9.73], [11.21, 8.97, 3.9], [1.51, 3.48, 6.99], [13.99, 6.3, 5.13], [8.82, 1.34, 12.27], [12.87, 2.99, 1.3], [7.73, 13.55, 5.08], [5.92, 2.52, 5.15], [11.22, 13.07, 10.09], [6.44, 7.59, 2.84]], "Se": [[5.92, 2.36, 14.02], [2.46, 3.0, 5.07], [11.16, 0.61, 7.08], [4.64, 4.46, 2.74], [10.9, 12.35, 4.5], [6.12, 10.98, 12.49], [8.96, 7.79, 10.62], [0.5, 0.11, 4.35], [7.72, 4.26, 10.75], [14.01, 8.35, 11.15], [2.89, 8.38, 8.9], [4.27, 10.42, 9.22], [10.99, 6.05, 0.17], [1.86, 11.96, 6.99], [2.87, 3.45, 10.49], [10.06, 7.74, 7.11], [4.57, 4.86, 7.65], [8.11, 9.98, 4.7], [0.4, 1.12, 8.97], [1.36, 10.45, 3.84], [11.69, 13.86, 13.37], [10.51, 0.18, 3.12], [9.97, 4.01, 8.22], [2.22, 2.36, 13.67], [5.43, 13.06, 9.62], [4.78, 10.74, 1.87], [2.98, 7.75, 2.17], [6.35, 8.44, 7.5], [5.42, 7.23, 10.92], [9.61, 11.08, 12.48], [8.36, 8.65, 0.28], [7.27, 5.64, 5.65], [0.01, 5.35, 12.74], [4.22, 13.69, 4.36], [12.41, 10.63, 1.21], [7.67, 4.93, 1.21], [8.37, 11.51, 8.34], [11.61, 5.15, 3.55], [13.61, 8.7, 7.32], [7.9, 13.21, 0.86], [11.49, 3.22, 11.55]]}}, "density": {"method": "The volume that VASP's r²SCAN+rVV10 gave after the learned potential's quench.", "known_error": "It was about 4% under the measured density in 32 chalcogenide glasses and films.", "g_per_cm3": 4.04}, "thermal_conductivity": {"method": "Calculated by the harmonic theory of Allen and Feldman, in r²SCAN+rVV10 without spin, by our plane-wave PAW DFT code. That relaxed the cell's atoms again at its volume, to 0.003 eV/Å, and found its force constants by perturbation theory, at 300 eV and Γ. They were interpolated to 4×4×4 wavevectors, with the long-ranged forces of the Born charges. A mode's diffusivity sums its couplings to the others by the heat flux, and we gave that sum's delta function a Gaussian's standard deviation of 0.44 meV, which is four spacings of the lower half of the modes. The modes have Bose–Einstein statistics, and the structure is frozen at every temperature. Anharmonicity, the long free paths of sound waves, any electrons' heat and a film's interfaces are left out.", "known_error": "It usually reads low, and it failed its check on changes. For about 35 chalcogenide glasses and films at room temperature, it gave a median of about 0.75 of the measured value, and 0.6 to 1.15 for eight in ten. Most bulk selenides read about 0.7, as did Ge₂Sb₂Te₅, the best-measured film, while one laboratory's films and two Te-rich glasses mostly read high. It followed the changes among bulk Ge–Ga–Se glasses, but among like tellurides it did worse than assuming none. Other temperatures are unchecked, and many such glasses soften or crystallise below 600 K.", "at_300_k_w_per_m_k": 0.153, "along_x_y_and_z_at_300_k_w_per_m_k": [0.151, 0.163, 0.144], "by_temperature_w_per_m_k": {"100 K": 0.136, "150 K": 0.145, "200 K": 0.149, "250 K": 0.151, "300 K": 0.153, "400 K": 0.154, "500 K": 0.154, "600 K": 0.155}}, "dielectric_response": {"method": "Perturbation theory in r²SCAN+rVV10 by our DFT code, on one shifted k-point, with the ions' part from the harmonic modes at Γ. One soft mode can dominate that part in a cell.", "known_error": "These weren't checked against measurements, and defect levels in a quenched cell's gap can inflate them. In 99 chalcogenide cells the electronic constant was a median 6% above that of a method in VASP, and the static one 9%.", "electronic_dielectric_constant": 7.87, "static_dielectric_constant": 11.7, "mean_born_charges_e": {"As": 2.0, "S": -1.43, "Se": -1.19}}, "run_times": ["r²SCAN+rVV10 relaxation, perturbation theory with a field and Allen–Feldman sums in our DFT code (98 atoms): 1,111 s on 16 vCPUs (AMD EPYC)."]}